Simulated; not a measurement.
{"formula": "YAcF6", "space_group": "P4_2/m", "property": "effective masses", "method": {"name": "r²SCAN without spin–orbit coupling or phonons, as the bare bands' conductivity masses, averaged over each edge's carriers at 300 K", "program": "The DFT code and BoltzTraP2 26.3.1"}, "notes": ["A carrier's mass is the harmonic mean over directions.", "The distance to the next band is the least at one k-point, among the states within 0.1 eV of the edge.", "Spin–orbit coupling on its heavy atoms can change the masses markedly.", "The remaining notes are on the crystal's structure and ground state.", "The gap of a halide in r²SCAN is typically 25 to 35% too narrow, by our tests.", "With spin–orbit coupling a gap in r²SCAN is usually too narrow, so it needn't be nearer the real one than the gap without."], "caution": "Some of these results are doubtful; see the notes after them.", "structure": {"cell": {"a": 5.489, "c": 8.059}, "sites": [["Y", "2e", 0, 0, 0.25], ["Ac", "2b", 0.5, 0.5, 0], ["F", "4j", 0.1355, 0.191, 0], ["F", "8k", 0.2208, 0.3229, 0.3046]], "relaxed_in": "r²SCAN", "starting_structure": "a calculated one from the Alexandria database"}, "values": {"electron_mass_mₑ": 0.62, "electron_masses_by_direction_mₑ": {"in the ab plane": 0.59, "along c": 0.7}, "electron_density_of_states_mass_mₑ": 0.61, "effective_density_of_conduction_states_at_300_K_per_cm3": 1.2e+19, "conduction_bottom_at": "Γ", "distance_to_the_next_conduction_band_eV": 0.86, "hole_mass_mₑ": 7.3, "hole_masses_by_direction_mₑ": {"in the ab plane": 6.5, "along c": 9.6}, "hole_density_of_states_mass_mₑ": 15, "effective_density_of_valence_states_at_300_K_per_cm3": 1.4e+21, "valence_top_at": "Z", "distance_to_the_next_valence_band_eV": 0.0}, "ground_state": {"method": "r²SCAN", "program": "dft", "energy_above_hull_meV_per_atom": 98, "magnetic_order": "none"}, "notes_on_the_results": {"notes": ["Two bands meet at the valence top, to within 5 meV."], "on_the_method": {"known_error": "We have no test on bands as narrow as its holes', whose masses depend strongly on the functional, and whose real carriers often hop as small polarons, while in our tests the electrons' masses of 12 semiconductors were 8% off HSE06's."}}, "run_times": {"this_property": ["r²SCAN single point with band energies, 2 runs (16 atoms, 36 k-points): 6 s (bands at 1 k-point) and 12 s (bands at 40 k-points) on 4 vCPUs (AMD EPYC).", "r²SCAN single point with band energies, 4 runs (16 atoms, 36 k-points): from 12 s (bands at 244 k-points) to 14 s (bands at 320 k-points) on 16 vCPUs (AMD EPYC), summing to 52 s.", "BoltzTraP2, band interpolation and Boltzmann transport (16 atoms, 11 bands, 501 irreducible k-points): 6 s on 4 vCPUs (AMD EPYC).", "Together these used 15 vCPU-minutes."]}}